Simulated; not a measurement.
{"series": "exchange with a surface group, as the crystal changes (reaction: AlCl₃(g) + NH₂* → NH(AlCl₂)* + HCl(g); face: (0001); cover of the other sites: H; other atom's group: H)", "what_changes": "the crystal", "about": "These values are gathered from the members' own records, and the series may have further members that aren't given here. A pair of members is compared in the methods that have both. The methods disagree on it if two put it in opposite orders, each by more than any stated margin, and it's otherwise too close to tell if one is within that margin. Signs are counted likewise. A percentage is null where the mean size is within the margin. Agreement between methods doesn't show that they're right.", "quantities": [{"quantity": "the largest rise on the whole way from the reactants to the products, any desorption included, in eV", "methods_and_checks": ["Plane-wave PAW DFT on slabs in the DFT code, with no zero-point terms. A learned potential proposed the structures, r²SCAN+rVV10 converged them, and any other method is a single point on those. This sort of step hasn't been checked against measurements. Where 17 of our saddles' energies from the gas were set against experiments, mostly for small molecules on silicon and metals, r²SCAN+rVV10 was off by 0.38 eV on average (70% of their mean size), and too low in 16. On the same structures the error was 0.30 eV (55%) in rev-vdW-DF2, 0.28 eV (51%) in RPBE. RPBE has no dispersion term, so can put a state that dispersion binds, as it does a large adsorbed molecule, far too high. The methods' agreement is therefore also counted without it."], "members": [{"member": "AlN, at a surface Al atom, with one top atom in four uncovered", "note": "No saddle was found. Its own record lists a doubt. Its path starts with one bond already parted, for which no saddle was located.", "r²SCAN+rVV10": 3.23, "HSE06-D3(BJ)": 3.29, "rev-vdW-DF2": 2.99, "RPBE": 2.41, "ωB97M-V": 3.22}, {"member": "GaN, at a surface Ga atom, with one top atom in four uncovered", "note": "No saddle was found. Its own record lists a doubt.", "r²SCAN+rVV10": 2.26, "HSE06-D3(BJ)": 2.26, "rev-vdW-DF2": 2.13, "RPBE": 1.9, "ωB97M-V": 2.28}, {"member": "InN, at a surface In atom, with one top atom in four uncovered", "note": "Only a later part of the step has a saddle."}], "agreement": {"margin": 0.03, "all methods but RPBE": {"on_each_member's_sign": {"agree": 2, "disagree": 0}, "on_each_pair's_order": {"agree": 1, "disagree": 0}}, "all methods": {"on_each_member's_sign": {"agree": 2, "disagree": 0}, "on_each_pair's_order": {"agree": 1, "disagree": 0}}, "HSE06-D3(BJ) against r²SCAN+rVV10": {"on_each_member's_sign": {"agree": 2, "disagree": 0}, "on_each_pair's_order": {"agree": 1, "disagree": 0}, "mean_difference": 0.03, "mean_absolute_difference_as_percent_of_the_mean_size": 1.1, "mean_absolute_difference_in_changes_between_members_as_percent_of_their_mean_size": 6.2}, "rev-vdW-DF2 against r²SCAN+rVV10": {"on_each_member's_sign": {"agree": 2, "disagree": 0}, "on_each_pair's_order": {"agree": 1, "disagree": 0}, "mean_difference": -0.185, "mean_absolute_difference_as_percent_of_the_mean_size": 6.7, "mean_absolute_difference_in_changes_between_members_as_percent_of_their_mean_size": 11.3}, "ωB97M-V against r²SCAN+rVV10": {"on_each_member's_sign": {"agree": 2, "disagree": 0}, "on_each_pair's_order": {"agree": 1, "disagree": 0}, "mean_difference": 0.005, "mean_absolute_difference_as_percent_of_the_mean_size": 0.5, "mean_absolute_difference_in_changes_between_members_as_percent_of_their_mean_size": 3.1}, "RPBE against r²SCAN+rVV10": {"on_each_member's_sign": {"agree": 2, "disagree": 0}, "on_each_pair's_order": {"agree": 1, "disagree": 0}, "mean_difference": -0.59, "mean_absolute_difference_as_percent_of_the_mean_size": 21.5, "mean_absolute_difference_in_changes_between_members_as_percent_of_their_mean_size": 47.4}}}, {"quantity": "the reaction energy, in eV", "methods_and_checks": ["Plane-wave PAW DFT on slabs in the DFT code, with no zero-point terms. A learned potential proposed the structures, r²SCAN+rVV10 converged them, and any other method is a single point on those. This sort of step hasn't been checked against measurements. Where 17 of our saddles' energies from the gas were set against experiments, mostly for small molecules on silicon and metals, r²SCAN+rVV10 was off by 0.38 eV on average (70% of their mean size), and too low in 16. On the same structures the error was 0.30 eV (55%) in rev-vdW-DF2, 0.28 eV (51%) in RPBE. RPBE has no dispersion term, so can put a state that dispersion binds, as it does a large adsorbed molecule, far too high. The methods' agreement is therefore also counted without it."], "members": [{"member": "AlN, at a surface Al atom, with one top atom in four uncovered", "note": "Its own record lists a doubt.", "r²SCAN+rVV10": -0.61, "HSE06-D3(BJ)": -0.8, "rev-vdW-DF2": -0.49, "RPBE": 0.1, "ωB97M-V": -0.66}, {"member": "GaN, at a surface Ga atom, with one top atom in four uncovered", "note": "Its own record lists a doubt.", "r²SCAN+rVV10": -0.46, "HSE06-D3(BJ)": -0.65, "rev-vdW-DF2": -0.3, "RPBE": 0.29, "ωB97M-V": -0.51}, {"member": "InN, at a surface In atom, with one top atom in four uncovered", "note": "Its own record lists a doubt. Its barrier is out of a deeper well, in which a ligand has passed to the surface.", "r²SCAN+rVV10": -0.24, "HSE06-D3(BJ)": -0.44, "rev-vdW-DF2": -0.13, "RPBE": 0.34}], "agreement": {"margin": 0.03, "all methods but RPBE": {"on_each_member's_sign": {"agree": 3, "disagree": 0}, "on_each_pair's_order": {"agree": 3, "disagree": 0}}, "all methods": {"on_each_member's_sign": {"agree": 0, "disagree": 3}, "on_each_pair's_order": {"agree": 3, "disagree": 0}}, "HSE06-D3(BJ) against r²SCAN+rVV10": {"on_each_member's_sign": {"agree": 3, "disagree": 0}, "on_each_pair's_order": {"agree": 3, "disagree": 0}, "mean_difference": -0.193, "mean_absolute_difference_as_percent_of_the_mean_size": 44.3, "mean_absolute_difference_in_changes_between_members_as_percent_of_their_mean_size": 2.7}, "rev-vdW-DF2 against r²SCAN+rVV10": {"on_each_member's_sign": {"agree": 3, "disagree": 0}, "on_each_pair's_order": {"agree": 3, "disagree": 0}, "mean_difference": 0.13, "mean_absolute_difference_as_percent_of_the_mean_size": 29.8, "mean_absolute_difference_in_changes_between_members_as_percent_of_their_mean_size": 13.5}, "ωB97M-V against r²SCAN+rVV10": {"on_each_member's_sign": {"agree": 2, "disagree": 0}, "on_each_pair's_order": {"agree": 1, "disagree": 0}, "mean_difference": -0.05, "mean_absolute_difference_as_percent_of_the_mean_size": 9.3, "mean_absolute_difference_in_changes_between_members_as_percent_of_their_mean_size": 0.0}, "RPBE against r²SCAN+rVV10": {"on_each_member's_sign": {"agree": 0, "disagree": 3}, "on_each_pair's_order": {"agree": 3, "disagree": 0}, "mean_difference": 0.68, "mean_absolute_difference_as_percent_of_the_mean_size": 155.7, "mean_absolute_difference_in_changes_between_members_as_percent_of_their_mean_size": 45.9}}}, {"quantity": "the adsorption energy, in eV", "methods_and_checks": ["Plane-wave PAW DFT on slabs in the DFT code, with no zero-point terms. A learned potential proposed the structures, r²SCAN+rVV10 converged them, and any other method is a single point on those. This sort of step hasn't been checked against measurements. Where 17 of our saddles' energies from the gas were set against experiments, mostly for small molecules on silicon and metals, r²SCAN+rVV10 was off by 0.38 eV on average (70% of their mean size), and too low in 16. On the same structures the error was 0.30 eV (55%) in rev-vdW-DF2, 0.28 eV (51%) in RPBE. RPBE has no dispersion term, so can put a state that dispersion binds, as it does a large adsorbed molecule, far too high. The methods' agreement is therefore also counted without it."], "members": [{"member": "GaN, at a surface Ga atom, with one top atom in four uncovered", "note": "Its own record lists a doubt. In its adsorbed state a bond of the surface's own has already changed.", "r²SCAN+rVV10": -2.72, "HSE06-D3(BJ)": -2.91, "rev-vdW-DF2": -2.43, "RPBE": -1.56, "ωB97M-V": -2.78}, {"member": "InN, at a surface In atom, with one top atom in four uncovered", "note": "Its own record lists a doubt. In its adsorbed state a bond of the surface's own has already changed. Its path starts with one bond already parted, for which no saddle was located. Its barrier is out of a deeper well, in which a ligand has passed to the surface.", "r²SCAN+rVV10": -2.54, "HSE06-D3(BJ)": -2.76, "rev-vdW-DF2": -2.28, "RPBE": -1.55}], "agreement": {"margin": 0.03, "all methods but RPBE": {"on_each_member's_sign": {"agree": 2, "disagree": 0}, "on_each_pair's_order": {"agree": 1, "disagree": 0}}, "all methods": {"on_each_member's_sign": {"agree": 2, "disagree": 0}, "on_each_pair's_order": {"agree": 0, "disagree": 0, "too_close_to_tell": 1}}, "HSE06-D3(BJ) against r²SCAN+rVV10": {"on_each_member's_sign": {"agree": 2, "disagree": 0}, "on_each_pair's_order": {"agree": 1, "disagree": 0}, "mean_difference": -0.205, "mean_absolute_difference_as_percent_of_the_mean_size": 7.8, "mean_absolute_difference_in_changes_between_members_as_percent_of_their_mean_size": 16.7}, "rev-vdW-DF2 against r²SCAN+rVV10": {"on_each_member's_sign": {"agree": 2, "disagree": 0}, "on_each_pair's_order": {"agree": 1, "disagree": 0}, "mean_difference": 0.275, "mean_absolute_difference_as_percent_of_the_mean_size": 10.5, "mean_absolute_difference_in_changes_between_members_as_percent_of_their_mean_size": 16.7}, "RPBE against r²SCAN+rVV10": {"on_each_member's_sign": {"agree": 2, "disagree": 0}, "on_each_pair's_order": {"agree": 0, "disagree": 0, "too_close_to_tell": 1}, "mean_difference": 1.08, "mean_absolute_difference_as_percent_of_the_mean_size": 40.9, "mean_absolute_difference_in_changes_between_members_as_percent_of_their_mean_size": 94.4}}}]}